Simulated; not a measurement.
{"formula": "Sr3Ca2Mg4", "space_group": "P-3m1", "property": "magnetic ground state among collinear orders", "method": {"name": "r²SCAN", "program": "dft", "known_error": "On metals with no moment on V to Ni or in an f shell in our tests, it told rightly whether a magnet has a net moment or is an antiferromagnet in 4 of 7, gave moments to 7 of 18 that have no magnetic order, and made weak magnets' moments several times too large. Its competing phases and elements may have used any of our builds. Put on one zero, their energies agreed within 0.13 meV per atom in nine of ten, but about one magnetic run in fifty ended in another state."}, "notes": ["The moments are spins alone, and a site's is that within a sphere whose radius is about 0.4 of its atom's shortest bond.", "A label such as Sr2 counts that element's sites, in the structure's order.", "The polarisation is averaged over about 0.1 eV."], "caution": "Some of these results are doubtful; see the notes after them.", "structure": {"cell": {"a": 5.895, "c": 10.871}, "sites": [["Sr", "1a", 0, 0, 0], ["Sr", "2d", "1/3", "2/3", 0.4188], ["Ca", "2d", "1/3", "2/3", 0.7908], ["Mg", "2c", 0, 0, 0.3426], ["Mg", "2d", "1/3", "2/3", 0.1015]], "relaxed_in": "r²SCAN", "starting_structure": "a calculated one from the Alexandria database"}, "values": {"magnetic_order": "ferromagnetic", "kind_of_order_is_decided_in_this_method": false, "net_moment_μB_per_formula_unit": 0.52, "magnetisation_T": 0.018, "site_moments_μB": {"Sr2": 0.04}, "spin_polarisation_at_fermi_level_percent": 10, "list_of_orders": [{"order": "parallel spins", "energy_meV_per_magnetic_atom": 0}, {"order": "no moments", "energy_meV_per_magnetic_atom": 2.7}]}, "ground_state": {"method": "r²SCAN", "program": "dft", "energy_above_hull_meV_per_atom": 72}, "notes_on_the_results": {"notes": ["By their coarse meshes of k-points, the list's energies can be several meV off.", "The magnetic order is undecided, since no order with opposed spins was tried. The values are for parallel spins. DFT often gives a metal weak moments that the real one lacks, so this one's may not be real.", "This is the lowest state found from two collinear starts. The list's distances and energies, per magnetic atom, are from rougher runs with fewer k-points, on the structure relaxed from parallel spins. With the two compared states relaxed and with the full k-points, the best other state lies 1.2 meV per magnetic atom higher. The atoms that count as magnetic here are 2/3 of the Sr, all of the Ca and half of the Mg."]}}